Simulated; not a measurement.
{"title": "Electromigration barriers: the Nb vacancy on Al3Nb(112)", "crystal": {"formula": "Al3Nb", "structure": "D022", "space group": "I4/mmm (139)", "r²SCAN conventional cell's edges in Å, and its angles": [3.834, 3.834, 8.579, 90.0, 90.0, 90.0]}, "face": "An ideal cut, bare and relaxed, with no search for a reconstruction or segregation. It has Al and Nb outermost. Of the 5 densest lattice planes that were compared, this has the lowest r²SCAN surface energy, as the mean of a cut's two sides.", "method": "Plane-wave PAW DFT, in a periodic slab of 80 atoms, 9.4 Å thick, with its lowest layers held, about 15 Å of vacuum and a dipole correction, at the perfect crystal's lattice at 0 K, with no spin–orbit coupling or zero-point energy. The learned potential PET-MAD proposed the starting structures, and gives none of the values. Structures and vibrations are r²SCAN's, without spin, with 0.25 eV of Gaussian smearing and k-points about 0.19 Å⁻¹ apart. Energies are single points on an interpolated mesh that is twice as fine, extrapolated from 0.15 eV of smearing to none, each with a search for lower electronic and magnetic states at 0.29 Å⁻¹. PBEsol and RPBE take those structures, scaled to their own volumes of the crystal. The smooth cutoff's middle is 360 eV in r²SCAN and 360 eV in the others. The vibrations of the saddle of hop 3 were run separately, in 4 minutes on an H100, and aren't among its listed runs.", "lab_check": "This method missed its lab check. The main method differed from 11 measured barriers of a metal's own adatom, on faces of Al, Cu, Ir, Rh and W, by 22% on average (9 too high), and gave no value for 1 more. Our limit for passing is 20%. Vacancies, formation energies and compounds' faces are unchecked.", "our_tests": "In r²SCAN, on pure metals, larger slabs moved 47 defects' easiest barriers on average by 5% of their mean size (0.29 eV at most, and 8 by over 10%), their formation energies by 10% (0.22 eV, and 22), and 39 activation energies by 4% (0.28 eV, and 7). Denser k-points moved barriers and activation energies by under 1% on average, and δD's prefactor by up to twofold. Compounds' faces weren't tested so. A search can miss a lower form or route. ", "about": "As this defect travels it carries 1 Nb atom the other way. A migration barrier is the highest saddle of the lowest route found on which the defect advances without end, over the lowest form that has the same atoms, which needn't lie on that route. How much it carries depends on its number too, so the activation energy adds its formation energy, with atoms taken from or given to the bulk. That is an effective energy at 300 °C, with the chemical potentials that the bulk's single defects set at the exact composition. δD is its number per area in equilibrium, with its vibrations' entropy, times its diffusion coefficient and an atom's volume, on a terrace with no steps or thermal expansion. Neither δD nor the activation energy is given where it forms for under 0.15 eV in this slab, since a face with so cheap a defect wouldn't stay as it was cut. Rates are from classical harmonic transition-state theory, with the forms in equilibrium with each other, and are poor for barriers under about 0.15 eV. All methods use r²SCAN's vibrations of all the free atoms, in which any mode under 0.8 THz counts as that, but for a saddle's unstable one. Diffusion is that of a walk on the listed hops. A hop with no prefactor of its own takes that of r²SCAN's limiting one, and a form with no vibrations of its own takes the entropy of r²SCAN's lowest. The walk's count of parallel paths can be threefold off. The temperatures stand for a working chip, an accelerated test and the hottest step in making its wiring, at zero pressure. The current's force isn't calculated here. Lengths are in Å, volumes in Å³, charges in e and moments in μB. Bader charges are rough, and are left out where the program found their basins unstable.", "search": {"about": "The potential tried hops of near atoms of either element into an empty site, and of two in a chain where one alone fell back. The defect had to stay within about 5 Å across, with at most three further misplaced atoms or empty sites, and no deeper than 1.6 Å. It sought no saddle over 7 eV. r²SCAN screened the likely hops by single points, and refined the lowest routes by climbing-image elastic bands.", "on the potential": {"forms": 6, "elastic bands": 50}, "in r²SCAN": {"single points": 3, "relaxations": 4, "elastic bands": 7}}, "supercell": [[10.1489, 5.4228, 0.0], [0.0, 10.8457, 0.0], [0.0, 0.0, 24.0]], "top layers of the clean face, in r²SCAN": {"Al": {"mean Bader charge": 0.09}, "Nb": {"mean Bader charge": -0.45}}, "forms, with energies over each method's lowest": [{"form": 1, "energy, eV": {"r²SCAN": 0.0, "PBEsol": 0.0, "RPBE": 0.0}, "in r²SCAN": {"parts": [{"part": "Nb vacancy", "site's depth under the top": 0.3, "neighbours": {"Al": "1 at 2.49, 2 at 2.72, 2 at 2.83, 2 at 2.96, 2 at 3.00"}, "neighbours in the perfect cell": {"Al": "1 at 2.65, 2 at 2.72, 4 at 2.80, 2 at 2.91"}, "neighbours' mean Bader charges": {"Al": 0.02}}], "structure": {"elements, in order": "Al24Nb8Al36Nb11", "positions": [[4.3537, 2.7114, 6.5], [1.8165, 1.3557, 6.5], [1.8165, 4.0671, 6.5], [0.7281, 10.8457, 8.7919], [3.2653, 4.0671, 8.7919], [3.2653, 12.2014, 8.7919], [4.3537, 8.1343, 6.5], [1.8165, 6.7786, 6.5], [1.8165, 9.49, 6.5], [0.7281, 5.4228, 8.7919], [3.2653, 9.49, 8.7919], [3.2653, 6.7786, 8.7919], [9.4281, 8.1343, 6.5], [6.8909, 6.7786, 6.5], [6.8909, 9.49, 6.5], [5.8025, 5.4228, 8.7919], [8.3397, 9.49, 8.7919], [8.3397, 6.7786, 8.7919], [9.4281, 13.5571, 6.5], [6.8909, 12.2014, 6.5], [6.8909, 4.0671, 6.5], [5.8025, 10.8457, 8.7919], [8.3397, 14.9128, 8.7919], [8.3397, 12.2014, 8.7919], [4.3537, 10.8457, 6.5], [0.7281, 2.7114, 8.7919], [4.3537, 5.4228, 6.5], [0.7281, 8.1343, 8.7919], [9.4281, 5.4228, 6.5], [5.8025, 8.1343, 8.7919], [9.4281, 10.8457, 6.5], [5.8025, 13.5571, 8.7919], [2.1458, 2.7111, 11.0955], [4.6996, 12.196, 11.1012], [4.6919, 4.0633, 11.0736], [3.5421, 10.8458, 13.4048], [1.0589, 4.0898, 13.3891], [1.0773, 1.3785, 13.3973], [0.2271, 2.6983, 15.6808], [2.6187, 12.1858, 15.7491], [2.5683, 4.1158, 15.6841], [2.1456, 8.1343, 11.0955], [4.6919, 6.7826, 11.0736], [4.6996, 9.4955, 11.1013], [3.5916, 5.4229, 13.3427], [1.0771, 9.467, 13.3974], [1.0587, 6.7552, 13.3891], [0.2274, 8.1456, 15.6807], [2.5686, 6.7298, 15.6841], [2.6186, 9.506, 15.7489], [7.2335, 8.1317, 11.1027], [9.7634, 6.7693, 11.104], [9.7698, 9.4898, 11.0915], [8.7494, 5.4227, 13.4974], [6.1203, 9.4857, 13.4185], [6.105, 6.7684, 13.3447], [5.0652, 8.1454, 15.8588], [7.4571, 6.7613, 15.5942], [7.6121, 9.5316, 15.7077], [7.2335, 13.5602, 11.1027], [9.7697, 12.2015, 11.0916], [9.7632, 14.9221, 11.1041], [8.6427, 10.8455, 13.3867], [6.1051, 4.0777, 13.3445], [6.1205, 12.2058, 13.4183], [5.0646, 13.5468, 15.8598], [7.6121, 12.1598, 15.7076], [7.457, 4.0849, 15.594], [2.1503, 10.8456, 11.1037], [3.5955, 2.7057, 13.3778], [2.1553, 5.4227, 11.0748], [3.5951, 8.1403, 13.378], [10.1096, 10.8445, 15.5777], [7.2466, 5.4231, 11.0889], [8.6713, 8.1119, 13.4268], [5.0283, 5.4233, 15.5572], [7.2353, 10.8458, 11.0944], [8.6712, 13.5791, 13.4271], [5.01, 10.846, 15.5947]]}}}, {"form": 2, "energy, eV": {"r²SCAN": 1.26, "PBEsol": 1.25, "RPBE": 1.2}, "in r²SCAN": {"parts": [{"part": "Al vacancy", "site's depth under the top": 0.2}, {"part": "Al on Nb's site", "site's depth under the top": 0.3}], "the parts' distances from each other, from an antisite's lattice site": [2.91]}}, {"form": 3, "energy, eV": {"r²SCAN": 2.27, "PBEsol": 2.11, "RPBE": 2.03}, "in r²SCAN": {"parts": [{"part": "Nb vacancy", "site's depth under the top": 0.3}, {"part": "Al on Nb's site", "site's depth under the top": 0.3}, {"part": "Nb on Al's site", "site's depth under the top": 0.2}], "the parts' distances from each other, from an antisite's lattice site": [5.07, 2.81, 2.91]}}, {"form": 4, "energy, eV": {"r²SCAN": 3.9, "PBEsol": 3.81, "RPBE": 3.52}, "in r²SCAN": {"parts": [{"part": "Nb vacancy", "site's depth under the top": 0.3}, {"part": "Nb vacancy", "site's depth under the top": 0.3}, {"part": "Nb adatom", "height over the top": 1.62, "straight beneath": "no atom", "neighbours": {"Nb": "1 at 2.44", "Al": "1 at 2.54, 1 at 2.86, 1 at 2.88"}, "moment": 0.6}], "the parts' distances from each other": [5.07, 6.33, 5.27]}}], "hops, with energies likewise": [{"hop": 1, "from form": 1, "to form": 2, "moves": ["Al goes 2.9 Å, from Al's site to Nb's site"], "saddle, eV": {"r²SCAN": 1.51, "PBEsol": 1.44, "RPBE": 1.36}}, {"hop": 2, "from form": 3, "to form": 2, "moves": ["Nb goes 2.86 Å, from Al's site to Nb's site"], "saddle, eV": {"r²SCAN": 3.27, "PBEsol": 3.08, "RPBE": 2.95}}, {"hop": 3, "from form": 3, "to form": 4, "moves": ["Nb goes 3.93 Å, from Al's site to off the sites", "Al goes 2.67 Å, from Nb's site to Al's site"], "saddle, eV": {"r²SCAN": 5.19, "PBEsol": 5.25, "RPBE": 4.81}, "r²SCAN Vineyard prefactor from form 1, THz": 340.0}, {"hop": 4, "from form": 1, "to form": 4, "moves": ["Nb goes 5.28 Å, from Nb's site to off the sites"], "saddle, eV": {"r²SCAN": 5.24, "PBEsol": 5.44, "RPBE": 4.9}, "r²SCAN Vineyard prefactor from form 1, THz": 1900.0}], "directions": {"along [11-1]": {"the hops in one period of r²SCAN's route, each in some orientation and sense": [4, 3, 2, 1], "limiting hop": {"r²SCAN": 4, "PBEsol": 4, "RPBE": 4}, "migration barrier, eV": {"r²SCAN": 5.24, "PBEsol": 5.44, "RPBE": 4.9, "spread": "0.54 eV, or 10% of their mean size"}, "activation energy, with its formation, eV": {"r²SCAN": 5.63, "PBEsol": 5.76, "RPBE": 5.28, "spread": "0.48 eV, or 9% of their mean size"}, "rates": {"r²SCAN unstable mode, i THz": 1.9, "r²SCAN Vineyard prefactor from form 1, in the fixed cell, THz": 1900.0, "doubt": "This prefactor is over a hundred times our hops' median. Higher saddles tend to have larger ones, as they soften more of the vibrations. We haven't tested whether the harmonic approximation holds there, so these rates may be far off.", "log10 of the passages over one such saddle each way, per second, over the number of defects in the lowest form": {"100 °C": {"r²SCAN": -55.5, "PBEsol": -58.2, "RPBE": -50.9, "spread": 7.3}, "300 °C": {"r²SCAN": -30.8, "PBEsol": -32.6, "RPBE": -27.8, "spread": 4.8}, "400 °C": {"r²SCAN": -23.9, "PBEsol": -25.5, "RPBE": -21.4, "spread": 4.1}}}, "log10 of the defect's own diffusion coefficient at 300 °C, in cm²/s": {"r²SCAN": -45.5, "PBEsol": -46.9, "RPBE": -42.4}, "log10 of δD, in cm³/s": {"100 °C": {"r²SCAN": -83.2, "PBEsol": -84.6, "RPBE": -78.2, "spread": 6.4}, "300 °C": {"r²SCAN": -56.8, "PBEsol": -57.5, "RPBE": -53.5, "spread": 4.0}, "400 °C": {"r²SCAN": -49.5, "PBEsol": -50.0, "RPBE": -46.7, "spread": 3.3}}, "limiting saddle, in r²SCAN": {"moving atoms": [{"element": "Nb", "off the straight line": 1.56, "neighbours": {"Al": "1 at 2.42, 1 at 2.59, 1 at 2.90"}, "Bader charge": -0.82, "moment": 2.56}], "structure": {"elements, in order": "Al24Nb8Al36Nb11", "positions": [[4.3537, 2.7114, 6.5], [1.8165, 1.3557, 6.5], [1.8165, 4.0671, 6.5], [0.7281, 10.8457, 8.7919], [3.2653, 4.0671, 8.7919], [3.2653, 12.2014, 8.7919], [4.3537, 8.1343, 6.5], [1.8165, 6.7786, 6.5], [1.8165, 9.49, 6.5], [0.7281, 5.4228, 8.7919], [3.2653, 9.49, 8.7919], [3.2653, 6.7786, 8.7919], [9.4281, 8.1343, 6.5], [6.8909, 6.7786, 6.5], [6.8909, 9.49, 6.5], [5.8025, 5.4228, 8.7919], [8.3397, 9.49, 8.7919], [8.3397, 6.7786, 8.7919], [9.4281, 13.5571, 6.5], [6.8909, 12.2014, 6.5], [6.8909, 4.0671, 6.5], [5.8025, 10.8457, 8.7919], [8.3397, 14.9128, 8.7919], [8.3397, 12.2014, 8.7919], [4.3537, 10.8457, 6.5], [0.7281, 2.7114, 8.7919], [4.3537, 5.4228, 6.5], [0.7281, 8.1343, 8.7919], [9.4281, 5.4228, 6.5], [5.8025, 8.1343, 8.7919], [9.4281, 10.8457, 6.5], [5.8025, 13.5571, 8.7919], [2.154, 2.7183, 11.0938], [4.6974, 12.1992, 11.1], [4.69, 4.0739, 11.1029], [3.5336, 10.8449, 13.4304], [1.0368, 4.1065, 13.3372], [1.0712, 1.3932, 13.4171], [0.1293, 2.7033, 15.7176], [2.6362, 12.219, 15.7736], [2.4167, 4.0912, 15.593], [2.1504, 8.1298, 11.0928], [4.684, 6.7774, 11.0855], [4.7109, 9.4946, 11.1171], [3.7011, 5.434, 13.4696], [1.0546, 9.4566, 13.4271], [1.0358, 6.7585, 13.3526], [0.0608, 8.2014, 15.7181], [2.3954, 6.782, 15.6335], [2.564, 9.5148, 15.756], [7.2199, 8.1362, 11.0746], [9.7714, 6.7664, 11.09], [9.7723, 9.4906, 11.0651], [8.7333, 5.3924, 13.4124], [6.1515, 9.4821, 13.477], [6.1563, 6.8031, 13.3513], [4.9949, 7.9996, 15.7458], [7.9169, 6.806, 15.451], [7.6173, 9.3843, 15.929], [7.2151, 13.5549, 11.106], [9.7635, 12.2017, 11.0834], [9.7633, 14.9075, 11.099], [8.6398, 10.8379, 13.3854], [6.1552, 4.0432, 13.3977], [6.1105, 12.1689, 13.4107], [5.1984, 13.5362, 15.7042], [7.603, 12.1283, 15.7145], [7.3854, 4.26, 15.8729], [2.1512, 10.8445, 11.1238], [3.5971, 2.7346, 13.3948], [2.1734, 5.426, 11.0838], [3.5876, 8.1227, 13.3847], [10.1089, 10.8587, 15.5742], [7.2324, 5.4218, 11.1004], [8.6989, 8.1274, 13.3142], [6.6901, 7.1284, 17.5066], [7.2334, 10.8455, 11.095], [8.6438, 13.5615, 13.4071], [4.992, 10.818, 15.6129]]}}}, "across [11-1]": "The search found no route that advances without end."}, "for reference, copper's vacancy on (111), calculated alike": {"migration barrier, eV": {"r²SCAN": 0.74, "PBEsol": 0.75, "RPBE": 0.63}, "activation energy, with its formation, eV": {"r²SCAN": 1.61, "PBEsol": 1.68, "RPBE": 1.35}}, "doubts": ["Some of these results are doubtful; see the notes after them."], "notes_on_the_results": {"doubts": ["The search found other magnetic states, lower by up to 0.31 eV in r²SCAN, 0.06 eV in PBEsol and 0.14 eV in RPBE. Their energies are used, but their structures weren't relaxed again. r²SCAN tends to overstate metals' magnetism."]}, "run_times": ["r²SCAN relaxation of the crystal, and its stresses in each functional, in the DFT code (4 atoms): 45 s on 16 vCPUs (AMD EPYC).", "r²SCAN relaxation of the clean face in the DFT code (20 atoms): 10 s on 16 vCPUs (AMD EPYC).", "r²SCAN relaxation (80 atoms): 24 s on 16 vCPUs (AMD EPYC).", "r²SCAN single point, with a search for lower electronic states, in the DFT code (80 atoms): 789 s on 16 vCPUs (AMD EPYC).", "PBEsol single point, with a search for lower electronic states, in the DFT code (80 atoms): 116 s on 16 vCPUs (Intel Xeon).", "RPBE single point, with a search for lower electronic states, in the DFT code (80 atoms): 127 s on 16 vCPUs (AMD EPYC).", "r²SCAN vibrations in the DFT code, 3 runs (79 to 80 atoms): 46 to 201 s each on one H200.", "search for forms and paths on a learned potential (79 atoms): 691 s on 16 vCPUs (AMD EPYC).", "r²SCAN single points on proposed structures in the DFT code (79 atoms): 82 s on 16 vCPUs (AMD EPYC).", "r²SCAN relaxation, 4 runs (79 atoms): 9 to 17 s each on one H200.", "r²SCAN climbing-image elastic band in the DFT code, 7 runs (79 atoms): 26 to 83 s each on one H200.", "r²SCAN single point, with a search for lower electronic states, in the DFT code, 8 runs (79 atoms): 19 to 42 s each on one H200.", "PBEsol single point, with a search for lower electronic states, in the DFT code, 8 runs (79 atoms): 12 to 18 s each on one H200.", "RPBE single point, with a search for lower electronic states, in the DFT code, 8 runs (79 atoms): 12 to 29 s each on one H200."]}